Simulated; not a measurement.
{"formula": "C14H18N4O2", "space_group": "P-1", "property": "orbital make-up of the electronic states", "method": {"name": "r²SCAN+rVV10, with Löwdin's projections of the states", "program": "our DFT code", "known_error": "In our tests on 61 crystals, our DFT code and VASP agreed within 0.05 eV on a centre and 1 point on a share nine times in ten, but another choice of orbitals often changes a share by 10 to 60% of itself, and typically moves a centre by 0.1 eV, or by 0.3 for an early metal's d and 0.7 for a metal's p."}, "notes": ["Our DFT code projects the states on free atoms' orbitals, made orthogonal by Löwdin's method, and our own script averages over energy, so counts and shares are approximate.", "A shell's centre is the mean energy of the middle 80% of its filled states, over all its element's atoms, and its marks are the means around their 10% and 90% points. Its count includes its share of the bonds, so a formally empty shell has one too.", "What a shell has below the lowest energy that is counted, as in the 2s bands of N, O and F, is left out, so its count can be short.", "Energies are from the valence-band top, and states are counted down to −12 eV. A shell may have gaps between its marks, so its centre is a mean and needn't be a level. Weight in a distant band can pull a mark far out, and the centre too.", "The shares of the highest filled and the lowest empty state are means over any states that are degenerate with them. Those within 0.3 eV can differ, since a flatter band nearby can outweigh that state.", "The rest of the states lies in shells that aren't named, such as most elements' outer s, or in no orbital, as between the atoms.", "The remaining notes are on the crystal's structure and ground state.", "In a crystal of molecules, the gap in r²SCAN+rVV10 was typically 35 to 45% narrower than by G₀W₀ in our tests."], "structure": {"cell": {"a": 7.964, "b": 8.558, "c": 10.671, "alpha": 80.77, "beta": 69.97, "gamma": 84.65}, "sites": [["C", "2i", 0.0015, 0.2156, 0.1429], ["C", "2i", 0.0213, 0.9552, 0.2878], ["C", "2i", 0.0873, 0.0528, 0.1638], ["C", "2i", 0.1027, 0.8059, 0.3061], ["C", "2i", 0.105, 0.3398, 0.9032], ["C", "2i", 0.1355, 0.9918, 0.5982], ["C", "2i", 0.2301, 0.9966, 0.061], ["C", "2i", 0.2479, 0.7521, 0.2039], ["C", "2i", 0.2505, 0.4059, 0.0272], ["C", "2i", 0.3102, 0.8472, 0.0804], ["C", "2i", 0.3203, 0.4777, 0.8969], ["C", "2i", 0.3706, 0.0562, 0.6904], ["C", "2i", 0.398, 0.8211, 0.625], ["C", "2i", 0.4851, 0.0276, 0.2873], ["H", "2i", 0.0064, 0.2847, 0.8779], ["H", "2i", 0.0308, 0.7258, 0.7676], ["H", "2i", 0.0362, 0.574, 0.6091], ["H", "2i", 0.0514, 0.7307, 0.4018], ["H", "2i", 0.1096, 0.8828, 0.5678], ["H", "2i", 0.1246, 0.793, 0.8748], ["H", "2i", 0.1628, 0.0837, 0.5109], ["H", "2i", 0.1955, 0.5058, 0.6604], ["H", "2i", 0.1991, 0.4456, 0.4433], ["H", "2i", 0.2817, 0.0706, 0.9648], ["H", "2i", 0.2911, 0.3123, 0.3526], ["H", "2i", 0.3086, 0.636, 0.2221], ["H", "2i", 0.2793, 0.4111, 0.1181], ["H", "2i", 0.3166, 0.1744, 0.7064], ["H", "2i", 0.3668, 0.7237, 0.5847], ["H", "2i", 0.4225, 0.8068, -0.0008], ["H", "2i", 0.392, 0.9914, 0.2456], ["H", "2i", 0.4275, 0.5591, 0.8539], ["O", "2i", 0.1663, 0.5535, 0.5793], ["O", "2i", 0.1914, 0.3938, 0.3697], ["N", "2i", 0.1125, 0.319, 0.0294], ["N", "2i", 0.2286, 0.4351, 0.8201], ["N", "2i", 0.2972, 0.9579, 0.6347], ["N", "2i", 0.4694, 0.1743, 0.3281]], "relaxed_in": "r²SCAN+rVV10", "starting_structure": "a measured one from the Crystallography Open Database"}, "values": {"filled_shells": {"C 2p": {"electrons_per_atom": 2.8, "centre_eV": -4.93, "lower_mark_eV": -9.4, "upper_mark_eV": -0.8}, "H 1s": {"electrons_per_atom": 0.6, "centre_eV": -6.16, "lower_mark_eV": -9.5, "upper_mark_eV": -3.4}, "O 2p": {"electrons_per_atom": 5.1, "centre_eV": -3.58, "lower_mark_eV": -7.5, "upper_mark_eV": -1.4}, "N 2p": {"electrons_per_atom": 3.3, "centre_eV": -4.47, "lower_mark_eV": -9.7, "upper_mark_eV": -1.4}}, "shares_within_0.3_eV_of_the_valence_band_top_percent": {"C 2p": 92, "N 2p": 7, "the rest": 1}, "shares_within_0.3_eV_of_the_conduction_band_bottom_percent": {"C 2p": 86, "H 1s": 4, "N 2p": 2, "the rest": 7}, "shares_of_the_highest_filled_state_percent": {"C 2p": 92, "N 2p": 7, "the rest": 1}, "shares_of_the_lowest_empty_state_percent": {"C 2p": 84, "H 1s": 5, "N 2p": 2, "the rest": 8}}, "ground_state": {"method": "r²SCAN+rVV10", "program": "our DFT code", "energy_above_hull_meV_per_atom": 167, "magnetic_order": "none"}, "notes_on_the_results": {"notes": ["The remaining notes are on the crystal's structure and ground state.", "Its volume ends 5% smaller than in the measured structure from which it began. The calculation leaves out thermal and zero-point expansion."]}, "run_times": {"this_property": ["Our DFT code, r²SCAN+rVV10 single point with density of states (76 atoms, 36 k-points, 336-point k-mesh for the density of states): 5.3 min on 16 vCPUs (Intel Xeon)."]}}